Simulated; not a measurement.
{"formula": "PH4Cl", "space_group": "P4/nmm", "property": "refractive index and optical absorption", "method": {"name": "r²SCAN+rVV10 by independent particles, moved to HSE06's gap, without excitons, local fields, phonons or spin–orbit coupling", "program": "dft", "known_error": "In our tests on three crystals of molecules or rare-gas atoms the refractive index was 6 to 9% too high, partly because their relaxed cells are denser than the measured ones."}, "notes": ["The onsets rest on HSE06's gap, which is too narrow in such crystals, and leave out excitons, which lower a real edge and so take back much of that error, or reverse it. In our two tests, that gap lay 0.3 and 0.4 eV above the measured edge of absorption.", "The remaining notes are on the crystal's structure and ground state.", "In a crystal of molecules, the gap in r²SCAN+rVV10 was typically 35 to 45% narrower than by G₀W₀ in our tests."], "structure": {"origin_choice": 2, "cell": {"a": 5.724, "c": 4.162}, "sites": [["P", "2a", 0.75, 0.25, 0], ["H", "8i", 0.25, 0.5516, 0.1983], ["Cl", "2c", 0.25, 0.25, 0.6189]], "relaxed_in": "r²SCAN+rVV10", "starting_structure": "a calculated one, made by putting other elements into a structure from the Materials Project or the Crystallography Open Database and relaxing it with the learned potential PET-OMat"}, "values": {"refractive_index_at_long_wavelengths": 1.86, "electronic_permittivity": 3.44, "refractive_index_at_589_nm": 1.89, "refractive_index_at_589_nm_by_polarisation": {"across c": 1.88, "along c": 1.91}, "birefringence_at_long_wavelengths": 0.027, "birefringence_at_589_nm": 0.029, "abbe_number": 33, "onset_of_direct_absorption_at_1_per_μm_eV": 5.84, "onset_above_band_gap_eV": 0.04, "onset_of_direct_absorption_at_10_per_μm_eV": 6.2, "direct_absorption_at_589_nm_per_μm": 0, "efficiency_of_an_ideal_solar_cell_0.5_μm_thick_by_direct_absorption_percent": 0.0}, "ground_state": {"method": "r²SCAN+rVV10", "program": "dft", "energy_above_hull_meV_per_atom": 0, "magnetic_order": "none"}, "notes_on_the_results": {"notes": ["Every transition is moved up by 0.83 eV, which makes the least direct gap 5.80 eV, as in HSE06. That is also its band gap.", "The transition across r²SCAN+rVV10's least direct gap, at A, is allowed: its Kane energy 2|p|²/m is 1.61 eV, as a mean over polarisations (0.00 across c and 4.8 along c). Several states lie at each end, and the Kane energy is summed over those at one end.", "Some polarisation reaches 1 per μm at 5.80 eV, and at 6.07 eV all of them do, a spread of 0.26 eV. By axis, it is first reached at 6.07 eV across c and 5.80 eV along c.", "Up to 13 eV, the mean ε₂, smoothed by 0.1 eV, has peaks of 7.5 at 7.1 eV and 6.3 at 12.5 eV."]}, "run_times": {"this_property": ["HSE06 single point with band energies (12 atoms, 54 k-points, bands at 4 k-points): 8 s on 16 vCPUs (Intel Xeon).", "r²SCAN+rVV10 single point with independent-particle optics (12 atoms, 175 k-points, 49 bands, k·p interpolation between the k-points): 18 s on 4 vCPUs (Intel Xeon).", "r²SCAN+rVV10 single point with independent-particle optics (12 atoms, 175 k-points, 1 k-point for the optics, 22 empty bands): 8 s on 4 vCPUs (Intel Xeon).", "Together these used 3.9 vCPU-minutes."]}}